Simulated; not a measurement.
{"formula": "Cu5Zn", "space_group": "Cmmm", "property": "relaxed structure and formation energy", "method": {"name": "r²SCAN", "program": "dft", "known_error": "On alloys and other crystals with few anions or none in our tests, it missed measured formation enthalpies by 0.05 eV per atom and volumes by 1.5% on average. Its competing phases and elements may have used any of our builds. Put on one zero, their energies agreed within 0.13 meV per atom in nine of ten, but about one magnetic run in fifty ended in another state."}, "notes": ["A learned potential took the relaxation's first steps, and DFT finished it. No distortion of lower symmetry was looked for, except any that an order of spins or orbitals brings, so the crystal may be unstable against one.", "The hull is built from a list of measured and predicted phases of these elements, in the same method. Most of those were relaxed by a learned potential and then loosely by DFT, which in a few left the potential's cell as it was.", "In our tests the cohesive energies of 22 transition metals missed by 0.4 eV per atom on average, and a compound carries its elements' errors in proportion.", "The states at the Fermi level are averaged over about 0.1 eV.", "A label such as Cu1 counts that element's sites, in the structure's order.", "The formation energy is relative to fcc Cu and hcp Zn."], "values": {"formation_energy_eV_per_atom": -0.047, "energy_above_hull_meV_per_atom": 3, "cohesive_energy_eV_per_atom": 3.54, "band_gap_eV": 0.0, "states_at_fermi_level_per_eV_per_atom": 0.28, "unenhanced_sommerfeld_coefficient_mJ_per_K2_per_mol_of_atoms": 0.67, "density_g_per_cm3": 9.02, "volume_Å3_per_atom": 11.75, "magnetic_order": "none", "dimensions_of_bonding": 3, "is_polar": false, "nearest_neighbours_Å": {"Cu–Cu": 2.52, "Cu–Zn": 2.55}, "neighbours": {"Cu1": "4 Zn at 2.55 Å and 8 Cu (4 at 2.56 and 4 at 2.57 Å) [cuboctahedron]", "Cu2": "10 Cu at 2.52 to 2.56 Å and 2 Zn at 2.58 Å [cuboctahedron]", "Cu3": "10 Cu at 2.53 to 2.57 Å and 2 Zn at 2.55 Å [cuboctahedron]", "Zn": "12 Cu (8 at 2.55 and 4 at 2.58 Å) [cuboctahedron]"}, "shortest_distances_of_other_pairs_Å": {"Zn–Zn": 3.57}, "lowest_mixture_of_other_formulas": [{"formula": "Cu3Zn", "space_group": "Pm-3m", "share_of_atoms": 0.667, "formation_energy_eV_per_atom": -0.076, "structure_is_by_analogy": true}, {"formula": "Cu", "share_of_atoms": 0.333}], "energy_above_that_mixture_meV_per_atom": 3}, "structure": {"cell": {"a": 3.574, "b": 10.871, "c": 3.63}, "sites": [["Cu", "2a", 0, 0, 0], ["Cu", "4i", 0, 0.3317, 0], ["Cu", "4j", 0, 0.1676, 0.5], ["Zn", "2c", 0.5, 0, 0.5]], "relaxed_in": "r²SCAN", "before_relaxation": {"source": "a calculated one from the Alexandria database", "space_group": "Cmmm", "cell": {"a": 3.649, "b": 11.192, "c": 3.608}, "sites": [["Cu", "2a", 0, 0, 0], ["Cu", "4i", 0, 0.3313, 0], ["Cu", "4j", 0, 0.1674, 0.5], ["Zn", "2c", 0.5, 0, 0.5]]}}, "notes_on_the_results": {"notes": ["Another structure of this formula, one from Alexandria in space group C2/m, lies 2 meV per atom below the crystal, which counts as a tie, and has nearly the same volume.", "No lower state came from starting with parallel spins."]}, "run_times": {"relaxation_and_ground_state": ["The learned potential PET-MAD, first guess at the structure, which DFT may not use (6 atoms): 9 s on 4 vCPUs (AMD EPYC).", "r²SCAN single point, 5 runs (6 atoms): from 8 s (480 k-points, light settings) to 15 s (1,344 k-points) on 4 vCPUs (AMD EPYC), summing to 56 s.", "r²SCAN relaxation (6 atoms, 540 k-points, 9 steps): 20 s on 4 vCPUs (AMD EPYC).", "r²SCAN single point with band energies (6 atoms, 648 k-points, bands at 485 k-points): 8 s on 16 vCPUs (AMD EPYC).", "Together these used 7.8 vCPU-minutes."]}}